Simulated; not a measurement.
{"material": "amorphous Tm₀.₇La₀.₃O₁.₅ on GaN", "family": "amorphous insulators on GaN and silicon carbide", "design": {"channel": "GaN", "host": "Tm", "guest": "La", "share": 0.3, "nitrogen": 0}, "what": "one periodic stack of partly crystallised Tm₀.₇La₀.₃O₁.₅ and GaN(0001), with two interfaces", "formula": "Ga120La12Tm28H18N120O69", "method": "Quenched from the melt with the learned potential PET-MAD, and partly relaxed in r²SCAN (our DFT code) with the channel's inner planes held. The barriers use this stack's line-up, HSE06 edges for the channel, and dielectric-dependent PBE0 edges for the vibrating glass. The channel is two mirrored halves, whose backs are capped with hydrogen and face each other across a gap.", "check_against_measurements": {"summary": "Barriers for holes were compared with 18 photoemission values from three groups, mostly of simple oxides on GaN. A change of insulator within one group's values was 0.63 eV off, against 1.03 eV for predicting no change, but among the metal oxides alone it was hardly better than predicting no change. Barriers for electrons failed the same check (1.6 eV off, no better than no change), and oxynitrides, the interface's own dipole and the other properties are unchecked.", "properties": {"barrier for holes": {"bar": "missed, with an error in a change of 0.63 eV, where 0.5 was allowed and predicting no change gives 1.03", "least_change_taken_as_resolved": "0.65 eV"}}, "failed": {"barrier for electrons": "an error in a change of 1.63 eV, against a bar of 0.50 and 1.60 for predicting no change"}}, "known_limit": "Against 12 measured cases on GaN and SiC, ten of this method's conduction edges were within about 0.8 eV, as often high as low. MgO's was about 3 eV too low, and that of an oxide of Al and Ti 1.5 eV too high. So a change in the barrier for electrons between insulators was no better than predicting none. Where our DFT code holds a lanthanide's 4f shell in the core, it uses pslibrary's PAW files with an added f projector. That projector was set by agreement with VASP, so a repeat in VASP isn't wholly independent.", "caveats": ["The learned potential treated Tm as Lu. DFT has Tm with its 4f shell in the core, so the edges leave out any 4f levels.", "By our own rule, a cell is partly crystallised if its cations' strongest Bragg peak is over half a perfect crystal's. Glassy ones have 0.15 to 0.4 of it, and some lie between.", "The hybrid's gaps of these glasses can miss those of real films by about 2 eV either way. Silica's is 9.9 eV against a measured 8.9 (Afanas'ev and Stesmans, 2000), and MgO's barriers on GaN are 2.3 eV for holes and 0.1 for electrons, against a measured 1.2 and 2.8 (Supardan and colleagues, 2019)."], "quench_ps": 13.8, "partly_crystallised": true, "strongest_bragg_peak_of_the_cations": 0.556, "barriers_ev": {"electrons": 1.271, "holes": 1.027}, "r2scan_gap_at_one_k_point_ev": 2.395, "largest_force_left_ev_angstrom": 0.185, "structure_from_learned_potential": {"lattice_angstrom": [[9.567, 5.524, 0.0], [-9.567, 5.524, 0.0], [0.0, 0.0, 45.511]], "sites_fractional": [["Ga", 0.008, 0.5149, 0.6176], ["Ga", 0.1689, 0.8412, 0.6135], ["Ga", 0.0005, 0.0027, 0.6152], ["Ga", 0.1668, 0.3387, 0.6164], ["Ga", 0.3405, 0.6695, 0.6129], ["Ga", 0.3394, 0.1721, 0.6158], ["Ga", 0.503, 0.5045, 0.616], ["Ga", 0.6693, 0.8417, 0.6186], ["Ga", 0.4937, 0.9951, 0.6156], ["Ga", 0.6701, 0.3339, 0.6171], ["Ga", 0.8322, 0.6685, 0.617], ["Ga", 0.8368, 0.1732, 0.6178], ["N", 0.1737, 0.6751, 0.6013], ["N", 0.3353, 0.0068, 0.6009], ["N", 0.1684, 0.1709, 0.6032], ["N", 0.3347, 0.4983, 0.6015], ["N", 0.5066, 0.8373, 0.6011], ["N", 0.5059, 0.3393, 0.6024], ["N", 0.6677, 0.6734, 0.6032], ["N", 0.8357, 0.0064, 0.6031], ["N", 0.6665, 0.1648, 0.6033], ["N", 0.8356, 0.5035, 0.6034], ["N", 0.9977, 0.8352, 0.6018], ["N", 0.001, 0.3412, 0.6034], ["Ga", 0.167, 0.6671, 0.5588], ["Ga", 0.3341, 0.0012, 0.5586], ["Ga", 0.1672, 0.1673, 0.5596], ["Ga", 0.3336, 0.499, 0.5588], ["Ga", 0.5019, 0.8344, 0.5588], ["Ga", 0.5011, 0.3343, 0.5595], ["Ga", 0.6669, 0.6681, 0.5599], ["Ga", 0.8329, 0.0006, 0.5598], ["Ga", 0.6668, 0.1663, 0.5599], ["Ga", 0.8336, 0.5004, 0.56], ["Ga", 0.999, 0.8332, 0.559], ["Ga", 0.9998, 0.3343, 0.5599], ["N", 0.0, 0.5, 0.5454], ["N", 0.1667, 0.8333, 0.5454], ["N", 0.0, 0.0, 0.5454], ["N", 0.1667, 0.3333, 0.5454], ["N", 0.3333, 0.6667, 0.5454], ["N", 0.3333, 0.1667, 0.5454], ["N", 0.5, 0.5, 0.5454], ["N", 0.6667, 0.8333, 0.5454], ["N", 0.5, 0.0, 0.5454], ["N", 0.6667, 0.3333, 0.5454], ["N", 0.8333, 0.6667, 0.5454], ["N", 0.8333, 0.1667, 0.5454], ["Ga", 0.0, 0.5, 0.5024], ["Ga", 0.1667, 0.8333, 0.5024], ["Ga", 0.0, 0.0, 0.5024], ["Ga", 0.1667, 0.3333, 0.5024], ["Ga", 0.3333, 0.6667, 0.5024], ["Ga", 0.3333, 0.1667, 0.5024], ["Ga", 0.5, 0.5, 0.5024], ["Ga", 0.6667, 0.8333, 0.5024], ["Ga", 0.5, 0.0, 0.5024], ["Ga", 0.6667, 0.3333, 0.5024], ["Ga", 0.8333, 0.6667, 0.5024], ["Ga", 0.8333, 0.1667, 0.5024], ["N", 0.1667, 0.6667, 0.4883], ["N", 0.3333, 1.0, 0.4883], ["N", 0.1667, 0.1667, 0.4883], ["N", 0.3333, 0.5, 0.4883], ["N", 0.5, 0.8333, 0.4883], ["N", 0.5, 0.3333, 0.4883], ["N", 0.6667, 0.6667, 0.4883], ["N", 0.8333, 1.0, 0.4883], ["N", 0.6667, 0.1667, 0.4883], ["N", 0.8333, 0.5, 0.4883], ["N", 0.0, 0.8333, 0.4883], ["N", 1.0, 0.3333, 0.4883], ["Ga", 0.1667, 0.6667, 0.4453], ["Ga", 0.3333, 1.0, 0.4453], ["Ga", 0.1667, 0.1667, 0.4453], ["Ga", 0.3333, 0.5, 0.4453], ["Ga", 0.5, 0.8333, 0.4453], ["Ga", 0.5, 0.3333, 0.4453], ["Ga", 0.6667, 0.6667, 0.4453], ["Ga", 0.8333, 1.0, 0.4453], ["Ga", 0.6667, 0.1667, 0.4453], ["Ga", 0.8333, 0.5, 0.4453], ["Ga", 0.0, 0.8333, 0.4453], ["Ga", 1.0, 0.3333, 0.4453], ["N", 0.0, 0.5, 0.4312], ["N", 0.1667, 0.8333, 0.4312], ["N", 0.0, 0.0, 0.4312], ["N", 0.1667, 0.3333, 0.4312], ["N", 0.3333, 0.6667, 0.4312], ["N", 0.3333, 0.1667, 0.4312], ["N", 0.5, 0.5, 0.4312], ["N", 0.6667, 0.8333, 0.4312], ["N", 0.5, 0.0, 0.4312], ["N", 0.6667, 0.3333, 0.4312], ["N", 0.8333, 0.6667, 0.4312], ["N", 0.8333, 0.1667, 0.4312], ["Ga", 0.0, 0.5, 0.3882], ["Ga", 0.1667, 0.8333, 0.3882], ["Ga", 0.0, 0.0, 0.3882], ["Ga", 0.1667, 0.3333, 0.3882], ["Ga", 0.3333, 0.6667, 0.3882], ["Ga", 0.3333, 0.1667, 0.3882], ["Ga", 0.5, 0.5, 0.3882], ["Ga", 0.6667, 0.8333, 0.3882], ["Ga", 0.5, 0.0, 0.3882], ["Ga", 0.6667, 0.3333, 0.3882], ["Ga", 0.8333, 0.6667, 0.3882], ["Ga", 0.8333, 0.1667, 0.3882], ["N", 0.1667, 0.6667, 0.3742], ["N", 0.3333, 1.0, 0.3742], ["N", 0.1667, 0.1667, 0.3742], ["N", 0.3333, 0.5, 0.3742], ["N", 0.5, 0.8333, 0.3742], ["N", 0.5, 0.3333, 0.3742], ["N", 0.6667, 0.6667, 0.3742], ["N", 0.8333, 1.0, 0.3742], ["N", 0.6667, 0.1667, 0.3742], ["N", 0.8333, 0.5, 0.3742], ["N", 0.0, 0.8333, 0.3742], ["N", 1.0, 0.3333, 0.3742], ["H", 0.3333, 1.0, 0.3518], ["H", 0.1667, 0.1667, 0.3518], ["H", 0.3333, 0.5, 0.3518], ["H", 0.5, 0.8333, 0.3518], ["H", 0.6667, 0.6667, 0.3518], ["H", 0.6667, 0.1667, 0.3518], ["H", 0.8333, 0.5, 0.3518], ["H", 0.0, 0.8333, 0.3518], ["H", 1.0, 0.3333, 0.3518], ["Ga", 0.0008, 0.4937, 0.0014], ["Ga", 0.1613, 0.8254, 0.9992], ["Ga", 0.9956, 0.9953, 0.9965], ["Ga", 0.164, 0.3284, 0.0104], ["Ga", 0.3302, 0.6653, 0.998], ["Ga", 0.3322, 0.1729, 0.9992], ["Ga", 0.501, 0.5017, 0.9994], ["Ga", 0.6657, 0.8356, 1.0], ["Ga", 0.4962, 0.0032, 0.0009], ["Ga", 0.6637, 0.3374, 0.0002], ["Ga", 0.8371, 0.6644, 0.0011], ["Ga", 0.8299, 0.1635, 0.0002], ["N", 0.1666, 0.6634, 0.0145], ["N", 0.3263, 0.0002, 0.0129], ["N", 0.1611, 0.1598, 0.0145], ["N", 0.3319, 0.4994, 0.0138], ["N", 0.4964, 0.8328, 0.0133], ["N", 0.497, 0.3354, 0.0148], ["N", 0.6683, 0.6681, 0.0136], ["N", 0.833, 0.9989, 0.0139], ["N", 0.6648, 0.169, 0.0141], ["N", 0.8349, 0.4971, 0.0148], ["N", 0.0004, 0.8341, 0.0138], ["N", 0.9961, 0.3268, 0.016], ["Ga", 0.1672, 0.6669, 0.057], ["Ga", 0.332, 0.9997, 0.0564], ["Ga", 0.1657, 0.1622, 0.0579], ["Ga", 0.336, 0.503, 0.0578], ["Ga", 0.4998, 0.8334, 0.0566], ["Ga", 0.4997, 0.3335, 0.0572], ["Ga", 0.6675, 0.6673, 0.0568], ["Ga", 0.8339, 0.9998, 0.0566], ["Ga", 0.6664, 0.1672, 0.0569], ["Ga", 0.8332, 0.4996, 0.0574], ["Ga", 0.0004, 0.8339, 0.0566], ["Ga", 0.9971, 0.3325, 0.0588], ["N", 0.0, 0.5, 0.0711], ["N", 0.1667, 0.8333, 0.0711], ["N", 0.0, 0.0, 0.0711], ["N", 0.1667, 0.3333, 0.0711], ["N", 0.3333, 0.6667, 0.0711], ["N", 0.3333, 0.1667, 0.0711], ["N", 0.5, 0.5, 0.0711], ["N", 0.6667, 0.8333, 0.0711], ["N", 0.5, 0.0, 0.0711], ["N", 0.6667, 0.3333, 0.0711], ["N", 0.8333, 0.6667, 0.0711], ["N", 0.8333, 0.1667, 0.0711], ["Ga", 0.0, 0.5, 0.1141], ["Ga", 0.1667, 0.8333, 0.1141], ["Ga", 0.0, 0.0, 0.1141], ["Ga", 0.1667, 0.3333, 0.1141], ["Ga", 0.3333, 0.6667, 0.1141], ["Ga", 0.3333, 0.1667, 0.1141], ["Ga", 0.5, 0.5, 0.1141], ["Ga", 0.6667, 0.8333, 0.1141], ["Ga", 0.5, 0.0, 0.1141], ["Ga", 0.6667, 0.3333, 0.1141], ["Ga", 0.8333, 0.6667, 0.1141], ["Ga", 0.8333, 0.1667, 0.1141], ["N", 0.1667, 0.6667, 0.1282], ["N", 0.3333, 1.0, 0.1282], ["N", 0.1667, 0.1667, 0.1282], ["N", 0.3333, 0.5, 0.1282], ["N", 0.5, 0.8333, 0.1282], ["N", 0.5, 0.3333, 0.1282], ["N", 0.6667, 0.6667, 0.1282], ["N", 0.8333, 1.0, 0.1282], ["N", 0.6667, 0.1667, 0.1282], ["N", 0.8333, 0.5, 0.1282], ["N", 0.0, 0.8333, 0.1282], ["N", 1.0, 0.3333, 0.1282], ["Ga", 0.1667, 0.6667, 0.1712], ["Ga", 0.3333, 1.0, 0.1712], ["Ga", 0.1667, 0.1667, 0.1712], ["Ga", 0.3333, 0.5, 0.1712], ["Ga", 0.5, 0.8333, 0.1712], ["Ga", 0.5, 0.3333, 0.1712], ["Ga", 0.6667, 0.6667, 0.1712], ["Ga", 0.8333, 1.0, 0.1712], ["Ga", 0.6667, 0.1667, 0.1712], ["Ga", 0.8333, 0.5, 0.1712], ["Ga", 0.0, 0.8333, 0.1712], ["Ga", 1.0, 0.3333, 0.1712], ["N", 0.0, 0.5, 0.1853], ["N", 0.1667, 0.8333, 0.1853], ["N", 0.0, 0.0, 0.1853], ["N", 0.1667, 0.3333, 0.1853], ["N", 0.3333, 0.6667, 0.1853], ["N", 0.3333, 0.1667, 0.1853], ["N", 0.5, 0.5, 0.1853], ["N", 0.6667, 0.8333, 0.1853], ["N", 0.5, 0.0, 0.1853], ["N", 0.6667, 0.3333, 0.1853], ["N", 0.8333, 0.6667, 0.1853], ["N", 0.8333, 0.1667, 0.1853], ["Ga", 0.0, 0.5, 0.2283], ["Ga", 0.1667, 0.8333, 0.2283], ["Ga", 0.0, 0.0, 0.2283], ["Ga", 0.1667, 0.3333, 0.2283], ["Ga", 0.3333, 0.6667, 0.2283], ["Ga", 0.3333, 0.1667, 0.2283], ["Ga", 0.5, 0.5, 0.2283], ["Ga", 0.6667, 0.8333, 0.2283], ["Ga", 0.5, 0.0, 0.2283], ["Ga", 0.6667, 0.3333, 0.2283], ["Ga", 0.8333, 0.6667, 0.2283], ["Ga", 0.8333, 0.1667, 0.2283], ["N", 0.1667, 0.6667, 0.2423], ["N", 0.3333, 1.0, 0.2423], ["N", 0.1667, 0.1667, 0.2423], ["N", 0.3333, 0.5, 0.2423], ["N", 0.5, 0.8333, 0.2423], ["N", 0.5, 0.3333, 0.2423], ["N", 0.6667, 0.6667, 0.2423], ["N", 0.8333, 1.0, 0.2423], ["N", 0.6667, 0.1667, 0.2423], ["N", 0.8333, 0.5, 0.2423], ["N", 0.0, 0.8333, 0.2423], ["N", 1.0, 0.3333, 0.2423], ["H", 0.3333, 1.0, 0.2647], ["H", 0.1667, 0.1667, 0.2647], ["H", 0.3333, 0.5, 0.2647], ["H", 0.5, 0.8333, 0.2647], ["H", 0.6667, 0.6667, 0.2647], ["H", 0.6667, 0.1667, 0.2647], ["H", 0.8333, 0.5, 0.2647], ["H", 0.0, 0.8333, 0.2647], ["H", 1.0, 0.3333, 0.2647], ["O", 0.6469, 0.3487, 0.9605], ["O", 0.005, 0.9985, 0.8381], ["Tm", 0.4322, 0.7932, 0.8121], ["La", 0.3669, 0.0317, 0.7476], ["Tm", 0.5218, 0.346, 0.6821], ["Tm", 0.6989, 0.3797, 0.7442], ["O", 0.1055, 0.5075, 0.9011], ["O", 0.5313, 0.7, 0.7733], ["La", 0.5401, 0.0736, 0.8721], ["La", 0.192, 0.7123, 0.8706], ["Tm", 0.5239, 0.536, 0.7466], ["O", 0.0275, 0.2058, 0.7121], ["O", 0.1707, 0.9926, 0.8859], ["O", 0.7538, 0.8238, 0.9034], ["O", 0.6741, 0.5283, 0.7772], ["O", 0.4827, 0.1766, 0.9104], ["O", 0.4871, 0.0131, 0.9604], ["O", 0.1629, 0.3429, 0.6581], ["O", 0.057, 0.2751, 0.841], ["Tm", 0.27, 0.7628, 0.6742], ["Tm", 0.9005, 0.2458, 0.7487], ["O", 0.6105, 0.3053, 0.8417], ["O", 0.5267, 0.2095, 0.7168], ["La", 0.1953, 0.9861, 0.8177], ["La", 0.0209, 0.6065, 0.7961], ["La", 0.6183, 0.1089, 0.6845], ["O", 0.454, 0.9532, 0.6548], ["O", 0.3213, 0.2026, 0.9596], ["O", 0.561, 0.2284, 0.779], ["O", 0.8267, 0.1661, 0.9602], ["O", 0.5075, 0.5223, 0.9593], ["O", 0.6504, 0.5103, 0.714], ["Tm", 0.7416, 0.2679, 0.8115], ["Tm", 0.6997, 0.6804, 0.9393], ["La", 0.263, 0.9997, 0.932], ["O", 0.0418, 0.5525, 0.6571], ["O", 0.6405, 0.527, 0.9034], ["O", 0.4901, 0.661, 0.7142], ["Tm", 0.8572, 0.0515, 0.8225], ["La", 0.1842, 0.4261, 0.9358], ["O", 0.7783, 0.1148, 0.7854], ["O", 0.6644, 0.8418, 0.959], ["O", 0.7472, 0.6479, 0.8473], ["O", 0.3606, 0.6638, 0.6525], ["O", 0.4896, 0.5259, 0.8255], ["Tm", 0.9996, 0.3846, 0.6838], ["Tm", 0.487, 0.3558, 0.9308], ["O", 0.358, 0.8626, 0.9031], ["O", 0.0829, 0.7903, 0.7654], ["Tm", 0.9894, 0.6089, 0.9374], ["O", 0.9917, 0.9956, 0.9565], ["O", 0.2433, 0.631, 0.786], ["O", 0.3471, 0.8617, 0.7152], ["Tm", 0.9928, 0.9011, 0.7503], ["Tm", 0.7634, 0.477, 0.8704], ["O", 0.3498, 0.1909, 0.6563], ["Tm", 0.0071, 0.8368, 0.6798], ["O", 0.4654, 0.9018, 0.7691], ["O", 0.0185, 0.4671, 0.9622], ["O", 0.0046, 0.0052, 0.6575], ["Tm", 0.1974, 0.242, 0.7461], ["Tm", 0.6778, 0.2026, 0.9366], ["Tm", 0.6704, 0.6869, 0.684], ["O", 0.3443, 0.4038, 0.9015], ["La", 0.1842, 0.205, 0.8729], ["O", 0.906, 0.4465, 0.8391], ["O", 0.0648, 0.7628, 0.8346], ["O", 0.8492, 0.8394, 0.7109], ["Tm", 0.3354, 0.5132, 0.6826], ["Tm", 0.9409, 0.3187, 0.8741], ["O", 0.3696, 0.378, 0.7721], ["O", 0.3742, 0.9235, 0.8351], ["O", 0.5107, 0.5118, 0.6578], ["O", 0.6524, 0.0212, 0.9111], ["Tm", 0.3421, 0.7011, 0.7424], ["O", 0.3031, 0.2258, 0.8292], ["O", 0.333, 0.6545, 0.9575], ["O", 0.0059, 0.2025, 0.9044], ["O", 0.8473, 0.1821, 0.6597], ["O", 0.6599, 0.3097, 0.6572], ["O", 0.3395, 0.3436, 0.7088], ["O", 0.7633, 0.1479, 0.8474], ["Tm", 0.4855, 0.8515, 0.937], ["O", 0.8361, 0.8893, 0.7803], ["O", 0.9583, 0.6514, 0.8937], ["O", 0.86, 0.3935, 0.7738], ["O", 0.1396, 0.0105, 0.712], ["La", 0.2401, 0.429, 0.8106], ["O", 0.735, 0.041, 0.7231], ["Tm", 0.8537, 0.0219, 0.6877], ["Tm", 0.8468, 0.026, 0.9302], ["La", 0.5265, 0.6168, 0.871], ["O", 0.782, 0.3318, 0.8994], ["O", 0.196, 0.5572, 0.7079], ["Tm", 0.6889, 0.6972, 0.8058], ["O", 0.1647, 0.8524, 0.6538], ["O", 0.8496, 0.6537, 0.9607], ["O", 0.0864, 0.3064, 0.7719], ["O", 0.3319, 0.6354, 0.8467], ["O", 0.6454, 0.8525, 0.827], ["O", 0.8356, 0.3383, 0.7149], ["O", 0.6901, 0.8649, 0.6598], ["La", 0.931, 0.8287, 0.8739], ["Tm", 0.6688, 0.9221, 0.7617], ["O", 0.1788, 0.0715, 0.7701], ["Tm", 0.1829, 0.1749, 0.6798], ["Tm", 0.4979, 0.3473, 0.8078], ["O", 0.8291, 0.6832, 0.6576], ["O", 0.1473, 0.7932, 0.9588]]}, "structure_after_r2scan": {"lattice_angstrom": [[9.567, 5.524, 0.0], [-9.567, 5.524, 0.0], [0.0, 0.0, 45.511]], "sites_fractional": [["Ga", 0.0086, 0.5147, 0.6175], ["Ga", 0.1688, 0.8405, 0.614], ["Ga", 0.0009, 0.0005, 0.6156], ["Ga", 0.1666, 0.3368, 0.6162], ["Ga", 0.3411, 0.6681, 0.6129], ["Ga", 0.3404, 0.1715, 0.6158], ["Ga", 0.5033, 0.5037, 0.6159], ["Ga", 0.67, 0.8417, 0.6185], ["Ga", 0.4939, 0.994, 0.6156], ["Ga", 0.6711, 0.3335, 0.6168], ["Ga", 0.8323, 0.6682, 0.6171], ["Ga", 0.8377, 0.1724, 0.6176], ["N", 0.1749, 0.6753, 0.6013], ["N", 0.3354, 0.0056, 0.601], ["N", 0.1688, 0.1692, 0.6031], ["N", 0.3347, 0.4968, 0.6014], ["N", 0.5067, 0.8363, 0.601], ["N", 0.5066, 0.3388, 0.6022], ["N", 0.668, 0.6731, 0.6031], ["N", 0.8373, 0.006, 0.603], ["N", 0.6669, 0.1638, 0.6032], ["N", 0.8363, 0.5036, 0.6032], ["N", 0.9981, 0.8341, 0.6017], ["N", 0.0017, 0.341, 0.6032], ["Ga", 0.1672, 0.6674, 0.559], ["Ga", 0.334, 0.001, 0.5588], ["Ga", 0.167, 0.1671, 0.5598], ["Ga", 0.3335, 0.4989, 0.5589], ["Ga", 0.502, 0.8343, 0.5589], ["Ga", 0.5012, 0.3343, 0.5595], ["Ga", 0.667, 0.6682, 0.56], ["Ga", 0.8332, 0.0006, 0.5599], ["Ga", 0.6668, 0.1661, 0.56], ["Ga", 0.8338, 0.5006, 0.56], ["Ga", 0.9991, 0.8331, 0.5591], ["Ga", 0.9999, 0.3344, 0.56], ["N", 0.0, 0.5, 0.5454], ["N", 0.1667, 0.8333, 0.5454], ["N", 0.0, 0.0, 0.5454], ["N", 0.1667, 0.3333, 0.5454], ["N", 0.3333, 0.6667, 0.5454], ["N", 0.3333, 0.1667, 0.5454], ["N", 0.5, 0.5, 0.5454], ["N", 0.6667, 0.8333, 0.5454], ["N", 0.5, 0.0, 0.5454], ["N", 0.6667, 0.3333, 0.5454], ["N", 0.8333, 0.6667, 0.5454], ["N", 0.8333, 0.1667, 0.5454], ["Ga", 0.0, 0.5, 0.5024], ["Ga", 0.1667, 0.8333, 0.5024], ["Ga", 0.0, 0.0, 0.5024], ["Ga", 0.1667, 0.3333, 0.5024], ["Ga", 0.3333, 0.6667, 0.5024], ["Ga", 0.3333, 0.1667, 0.5024], ["Ga", 0.5, 0.5, 0.5024], ["Ga", 0.6667, 0.8333, 0.5024], ["Ga", 0.5, 0.0, 0.5024], ["Ga", 0.6667, 0.3333, 0.5024], ["Ga", 0.8333, 0.6667, 0.5024], ["Ga", 0.8333, 0.1667, 0.5024], ["N", 0.1667, 0.6667, 0.4883], ["N", 0.3333, 1.0, 0.4883], ["N", 0.1667, 0.1667, 0.4883], ["N", 0.3333, 0.5, 0.4883], ["N", 0.5, 0.8333, 0.4883], ["N", 0.5, 0.3333, 0.4883], ["N", 0.6667, 0.6667, 0.4883], ["N", 0.8333, 1.0, 0.4883], ["N", 0.6667, 0.1667, 0.4883], ["N", 0.8333, 0.5, 0.4883], ["N", 0.0, 0.8333, 0.4883], ["N", 1.0, 0.3333, 0.4883], ["Ga", 0.1667, 0.6667, 0.4453], ["Ga", 0.3333, 1.0, 0.4453], ["Ga", 0.1667, 0.1667, 0.4453], ["Ga", 0.3333, 0.5, 0.4453], ["Ga", 0.5, 0.8333, 0.4453], ["Ga", 0.5, 0.3333, 0.4453], ["Ga", 0.6667, 0.6667, 0.4453], ["Ga", 0.8333, 1.0, 0.4453], ["Ga", 0.6667, 0.1667, 0.4453], ["Ga", 0.8333, 0.5, 0.4453], ["Ga", 0.0, 0.8333, 0.4453], ["Ga", 1.0, 0.3333, 0.4453], ["N", 0.0, 0.5, 0.4312], ["N", 0.1667, 0.8333, 0.4312], ["N", 0.0, 0.0, 0.4312], ["N", 0.1667, 0.3333, 0.4312], ["N", 0.3333, 0.6667, 0.4312], ["N", 0.3333, 0.1667, 0.4312], ["N", 0.5, 0.5, 0.4312], ["N", 0.6667, 0.8333, 0.4312], ["N", 0.5, 0.0, 0.4312], ["N", 0.6667, 0.3333, 0.4312], ["N", 0.8333, 0.6667, 0.4312], ["N", 0.8333, 0.1667, 0.4312], ["Ga", 0.0, 0.5, 0.3882], ["Ga", 0.1667, 0.8333, 0.3882], ["Ga", 0.0, 0.0, 0.3882], ["Ga", 0.1667, 0.3333, 0.3882], ["Ga", 0.3333, 0.6667, 0.3882], ["Ga", 0.3333, 0.1667, 0.3882], ["Ga", 0.5, 0.5, 0.3882], ["Ga", 0.6667, 0.8333, 0.3882], ["Ga", 0.5, 0.0, 0.3882], ["Ga", 0.6667, 0.3333, 0.3882], ["Ga", 0.8333, 0.6667, 0.3882], ["Ga", 0.8333, 0.1667, 0.3882], ["N", 0.1667, 0.6667, 0.3742], ["N", 0.3333, 1.0, 0.3742], ["N", 0.1667, 0.1667, 0.3742], ["N", 0.3333, 0.5, 0.3742], ["N", 0.5, 0.8333, 0.3742], ["N", 0.5, 0.3333, 0.3742], ["N", 0.6667, 0.6667, 0.3742], ["N", 0.8333, 1.0, 0.3742], ["N", 0.6667, 0.1667, 0.3742], ["N", 0.8333, 0.5, 0.3742], ["N", 0.0, 0.8333, 0.3742], ["N", 1.0, 0.3333, 0.3742], ["H", 0.3333, 1.0, 0.3518], ["H", 0.1667, 0.1667, 0.3518], ["H", 0.3333, 0.5, 0.3518], ["H", 0.5, 0.8333, 0.3518], ["H", 0.6667, 0.6667, 0.3518], ["H", 0.6667, 0.1667, 0.3518], ["H", 0.8333, 0.5, 0.3518], ["H", 0.0, 0.8333, 0.3518], ["H", 1.0, 0.3333, 0.3518], ["Ga", 0.9993, 0.4919, 0.0015], ["Ga", 0.1614, 0.8241, 0.999], ["Ga", 0.9951, 0.993, 0.9967], ["Ga", 0.1639, 0.3274, 0.0103], ["Ga", 0.3285, 0.6625, 0.9982], ["Ga", 0.331, 0.1692, 0.9988], ["Ga", 0.5004, 0.4998, 0.9993], ["Ga", 0.6657, 0.8332, 0.9998], ["Ga", 0.4957, 0.0011, 0.0006], ["Ga", 0.6628, 0.336, 0.9998], ["Ga", 0.8375, 0.663, 0.0008], ["Ga", 0.8298, 0.1615, 0.0001], ["N", 0.1655, 0.6617, 0.0146], ["N", 0.3264, 0.9982, 0.0131], ["N", 0.1611, 0.1587, 0.0144], ["N", 0.3321, 0.4981, 0.0141], ["N", 0.4961, 0.8309, 0.0132], ["N", 0.4957, 0.3331, 0.0146], ["N", 0.6684, 0.6661, 0.0135], ["N", 0.8324, 0.9969, 0.0141], ["N", 0.6644, 0.1675, 0.0139], ["N", 0.8337, 0.4956, 0.0148], ["N", 0.0004, 0.8322, 0.0139], ["N", 0.9957, 0.3253, 0.0161], ["Ga", 0.1671, 0.6669, 0.0569], ["Ga", 0.3319, 0.9994, 0.0562], ["Ga", 0.1658, 0.1621, 0.0577], ["Ga", 0.3361, 0.5028, 0.0577], ["Ga", 0.4998, 0.8334, 0.0564], ["Ga", 0.4995, 0.3333, 0.0569], ["Ga", 0.6676, 0.6672, 0.0565], ["Ga", 0.8337, 0.9995, 0.0565], ["Ga", 0.6663, 0.1671, 0.0567], ["Ga", 0.8329, 0.4994, 0.0572], ["Ga", 0.0004, 0.8335, 0.0564], ["Ga", 0.997, 0.3323, 0.0587], ["N", 0.0, 0.5, 0.0711], ["N", 0.1667, 0.8333, 0.0711], ["N", 0.0, 0.0, 0.0711], ["N", 0.1667, 0.3333, 0.0711], ["N", 0.3333, 0.6667, 0.0711], ["N", 0.3333, 0.1667, 0.0711], ["N", 0.5, 0.5, 0.0711], ["N", 0.6667, 0.8333, 0.0711], ["N", 0.5, 0.0, 0.0711], ["N", 0.6667, 0.3333, 0.0711], ["N", 0.8333, 0.6667, 0.0711], ["N", 0.8333, 0.1667, 0.0711], ["Ga", 0.0, 0.5, 0.1141], ["Ga", 0.1667, 0.8333, 0.1141], ["Ga", 0.0, 0.0, 0.1141], ["Ga", 0.1667, 0.3333, 0.1141], ["Ga", 0.3333, 0.6667, 0.1141], ["Ga", 0.3333, 0.1667, 0.1141], ["Ga", 0.5, 0.5, 0.1141], ["Ga", 0.6667, 0.8333, 0.1141], ["Ga", 0.5, 0.0, 0.1141], ["Ga", 0.6667, 0.3333, 0.1141], ["Ga", 0.8333, 0.6667, 0.1141], ["Ga", 0.8333, 0.1667, 0.1141], ["N", 0.1667, 0.6667, 0.1282], ["N", 0.3333, 1.0, 0.1282], ["N", 0.1667, 0.1667, 0.1282], ["N", 0.3333, 0.5, 0.1282], ["N", 0.5, 0.8333, 0.1282], ["N", 0.5, 0.3333, 0.1282], ["N", 0.6667, 0.6667, 0.1282], ["N", 0.8333, 1.0, 0.1282], ["N", 0.6667, 0.1667, 0.1282], ["N", 0.8333, 0.5, 0.1282], ["N", 0.0, 0.8333, 0.1282], ["N", 1.0, 0.3333, 0.1282], ["Ga", 0.1667, 0.6667, 0.1712], ["Ga", 0.3333, 1.0, 0.1712], ["Ga", 0.1667, 0.1667, 0.1712], ["Ga", 0.3333, 0.5, 0.1712], ["Ga", 0.5, 0.8333, 0.1712], ["Ga", 0.5, 0.3333, 0.1712], ["Ga", 0.6667, 0.6667, 0.1712], ["Ga", 0.8333, 1.0, 0.1712], ["Ga", 0.6667, 0.1667, 0.1712], ["Ga", 0.8333, 0.5, 0.1712], ["Ga", 0.0, 0.8333, 0.1712], ["Ga", 1.0, 0.3333, 0.1712], ["N", 0.0, 0.5, 0.1853], ["N", 0.1667, 0.8333, 0.1853], ["N", 0.0, 0.0, 0.1853], ["N", 0.1667, 0.3333, 0.1853], ["N", 0.3333, 0.6667, 0.1853], ["N", 0.3333, 0.1667, 0.1853], ["N", 0.5, 0.5, 0.1853], ["N", 0.6667, 0.8333, 0.1853], ["N", 0.5, 0.0, 0.1853], ["N", 0.6667, 0.3333, 0.1853], ["N", 0.8333, 0.6667, 0.1853], ["N", 0.8333, 0.1667, 0.1853], ["Ga", 0.0, 0.5, 0.2283], ["Ga", 0.1667, 0.8333, 0.2283], ["Ga", 0.0, 0.0, 0.2283], ["Ga", 0.1667, 0.3333, 0.2283], ["Ga", 0.3333, 0.6667, 0.2283], ["Ga", 0.3333, 0.1667, 0.2283], ["Ga", 0.5, 0.5, 0.2283], ["Ga", 0.6667, 0.8333, 0.2283], ["Ga", 0.5, 0.0, 0.2283], ["Ga", 0.6667, 0.3333, 0.2283], ["Ga", 0.8333, 0.6667, 0.2283], ["Ga", 0.8333, 0.1667, 0.2283], ["N", 0.1667, 0.6667, 0.2423], ["N", 0.3333, 1.0, 0.2423], ["N", 0.1667, 0.1667, 0.2423], ["N", 0.3333, 0.5, 0.2423], ["N", 0.5, 0.8333, 0.2423], ["N", 0.5, 0.3333, 0.2423], ["N", 0.6667, 0.6667, 0.2423], ["N", 0.8333, 1.0, 0.2423], ["N", 0.6667, 0.1667, 0.2423], ["N", 0.8333, 0.5, 0.2423], ["N", 0.0, 0.8333, 0.2423], ["N", 1.0, 0.3333, 0.2423], ["H", 0.3333, 1.0, 0.2647], ["H", 0.1667, 0.1667, 0.2647], ["H", 0.3333, 0.5, 0.2647], ["H", 0.5, 0.8333, 0.2647], ["H", 0.6667, 0.6667, 0.2647], ["H", 0.6667, 0.1667, 0.2647], ["H", 0.8333, 0.5, 0.2647], ["H", 0.0, 0.8333, 0.2647], ["H", 1.0, 0.3333, 0.2647], ["O", 0.6444, 0.3437, 0.9602], ["O", 0.0091, 0.9955, 0.8369], ["Tm", 0.4259, 0.7774, 0.8123], ["La", 0.3956, 0.0425, 0.749], ["Tm", 0.5263, 0.3469, 0.6823], ["Tm", 0.7196, 0.3985, 0.7441], ["O", 0.0972, 0.5039, 0.9017], ["O", 0.5184, 0.6849, 0.7729], ["La", 0.5509, 0.0633, 0.8717], ["La", 0.1853, 0.7057, 0.87], ["Tm", 0.5061, 0.5157, 0.7459], ["O", 0.0306, 0.2097, 0.7123], ["O", 0.1706, 0.9771, 0.8832], ["O", 0.7517, 0.8179, 0.903], ["O", 0.6554, 0.5144, 0.7769], ["O", 0.4825, 0.1696, 0.9095], ["O", 0.4861, 0.0064, 0.9602], ["O", 0.162, 0.337, 0.6576], ["O", 0.0665, 0.2742, 0.8411], ["Tm", 0.2723, 0.763, 0.6741], ["Tm", 0.8948, 0.2299, 0.7482], ["O", 0.6051, 0.2886, 0.8414], ["O", 0.5436, 0.2198, 0.7168], ["La", 0.2116, 0.9891, 0.8218], ["La", 0.0124, 0.5965, 0.7951], ["La", 0.6238, 0.1111, 0.6839], ["O", 0.4557, 0.9531, 0.6548], ["O", 0.3184, 0.1902, 0.9591], ["O", 0.5695, 0.2303, 0.7783], ["O", 0.8248, 0.1587, 0.9603], ["O", 0.5075, 0.5161, 0.9593], ["O", 0.6496, 0.5139, 0.7135], ["Tm", 0.7381, 0.2549, 0.8109], ["Tm", 0.6996, 0.6725, 0.9387], ["La", 0.2661, 0.9909, 0.9302], ["O", 0.0437, 0.5543, 0.6567], ["O", 0.6342, 0.5189, 0.9025], ["O", 0.4866, 0.6571, 0.7139], ["Tm", 0.9057, 0.0852, 0.8153], ["La", 0.1778, 0.4193, 0.9355], ["O", 0.759, 0.0964, 0.7832], ["O", 0.6644, 0.8347, 0.959], ["O", 0.744, 0.6319, 0.8453], ["O", 0.3602, 0.66, 0.6523], ["O", 0.4819, 0.5149, 0.8251], ["Tm", 0.0003, 0.3851, 0.6837], ["Tm", 0.4814, 0.3483, 0.9303], ["O", 0.3592, 0.8512, 0.9024], ["O", 0.9655, 0.6812, 0.753], ["Tm", 0.9918, 0.606, 0.9366], ["O", 0.9884, 0.9888, 0.9569], ["O", 0.2306, 0.615, 0.7836], ["O", 0.3416, 0.8601, 0.7157], ["Tm", 0.9733, 0.8686, 0.7504], ["Tm", 0.7557, 0.465, 0.8703], ["O", 0.3534, 0.19, 0.656], ["Tm", 0.0043, 0.8257, 0.6814], ["O", 0.4614, 0.8914, 0.7691], ["O", 0.011, 0.4612, 0.9625], ["O", 0.0061, 0.9983, 0.6574], ["Tm", 0.1837, 0.2002, 0.7471], ["Tm", 0.6766, 0.1973, 0.9366], ["Tm", 0.6667, 0.6875, 0.6842], ["O", 0.3362, 0.395, 0.9027], ["La", 0.1843, 0.1972, 0.8742], ["O", 0.9021, 0.4383, 0.8384], ["O", 0.0648, 0.7599, 0.8318], ["O", 0.8418, 0.8379, 0.7108], ["Tm", 0.3326, 0.5067, 0.6825], ["Tm", 0.9403, 0.3111, 0.8731], ["O", 0.3536, 0.3504, 0.7719], ["O", 0.3787, 0.9164, 0.8356], ["O", 0.5096, 0.5097, 0.6574], ["O", 0.6529, 0.0136, 0.9119], ["Tm", 0.3372, 0.6951, 0.7418], ["O", 0.3015, 0.2279, 0.8298], ["O", 0.3298, 0.6474, 0.958], ["O", 0.0054, 0.1975, 0.9042], ["O", 0.8502, 0.1824, 0.6591], ["O", 0.6645, 0.3119, 0.6567], ["O", 0.338, 0.3359, 0.7098], ["O", 0.7777, 0.1396, 0.8445], ["Tm", 0.4848, 0.8426, 0.9372], ["O", 0.829, 0.8818, 0.7802], ["O", 0.9496, 0.6451, 0.8928], ["O", 0.8648, 0.3791, 0.7744], ["O", 0.1238, 0.0092, 0.7133], ["La", 0.2402, 0.4194, 0.8101], ["O", 0.7337, 0.0385, 0.7219], ["Tm", 0.8595, 0.022, 0.6874], ["Tm", 0.8458, 0.0193, 0.93], ["La", 0.5258, 0.6191, 0.8696], ["O", 0.7755, 0.3148, 0.8977], ["O", 0.1959, 0.557, 0.7066], ["Tm", 0.6814, 0.6885, 0.8054], ["O", 0.1631, 0.8515, 0.6541], ["O", 0.8509, 0.6489, 0.9606], ["O", 0.0505, 0.2241, 0.7773], ["O", 0.3121, 0.6166, 0.8453], ["O", 0.6163, 0.8113, 0.8313], ["O", 0.8407, 0.3371, 0.7148], ["O", 0.6922, 0.8676, 0.6593], ["La", 0.9219, 0.8209, 0.8712], ["Tm", 0.6629, 0.9074, 0.7595], ["O", 0.1798, 0.0199, 0.7705], ["Tm", 0.1846, 0.1703, 0.6795], ["Tm", 0.4988, 0.342, 0.8081], ["O", 0.8275, 0.6837, 0.6574], ["O", 0.1493, 0.7907, 0.9588]]}, "definitions": "The barrier for holes is the channel's valence edge less the insulator's, and that for electrons is the insulator's conduction edge less the channel's. By our own rule, the glass's valence edge passes over one filled level for every 20 anions, which in oxides usually puts it 0.2 to 0.7 eV under the highest, and with nitrogen can put it further. Its conduction edge passes over up to as many empty levels that are spread over fewer than ten atoms.", "run_times": ["r²SCAN and HSE06 on the channel's crystal in our DFT code (4 atoms): 11 s on 16 vCPUs (Intel Xeon).", "melt, quench and vibrations of the glass with PET-MAD, 6 runs (100 atoms): 1,461 to 2,116 s each on 4 vCPUs (AMD EPYC).", "r²SCAN relaxation of the glass in our DFT code, 6 runs (100 atoms): 151 to 669 s each on 16 vCPUs (AMD EPYC, Intel Xeon).", "levels of the glass in our DFT code, once with HSE06 and twice with dielectric-dependent PBE0, 6 runs (100 atoms): 406 to 1,435 s each on 16 vCPUs (Intel Xeon).", "melt and quench of the insulator on the channel with PET-MAD, 10 runs (277 atoms): 900 to 4,886 s each on 16 vCPUs (AMD EPYC).", "r²SCAN relaxation of the stack in our DFT code, 10 runs (367 atoms): 491 to 1,973 s each on 16 vCPUs (AMD EPYC, Intel Xeon)."]}